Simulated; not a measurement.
{"formula": "Ca6N3H2", "space_group": "C2/m", "property": "relaxed structure and formation energy", "method": {"name": "r²SCAN", "program": "dft", "known_error": "On compounds other than oxides and halides in our tests, it missed measured formation enthalpies by 0.06 eV per atom and volumes by 1.6% on average."}, "notes": ["A learned potential took the relaxation's first steps, and DFT finished it. No distortion of lower symmetry was looked for, except any that an order of spins or orbitals brings, so the crystal may be unstable against one.", "A label such as Ca1 counts that element's sites, in the structure's order.", "The formation energy is relative to fcc Ca, N₂ molecules and H₂ molecules.", "Our list of phases has no other structure of this formula, so none was compared.", "Its gap is called direct or indirect in the zone of the magnetic cell, which is twice as large as the crystal's primitive cell and folds its bands.", "r²SCAN can choose the wrong magnetic order, or give one to a crystal that really has none."], "values": {"formation_energy_eV_per_atom": -0.918, "energy_above_hull_meV_per_atom": 17, "cohesive_energy_eV_per_atom": 3.78, "band_gap_eV": 1.0, "gap_is_direct": false, "least_direct_gap_eV": 1.2, "density_g_per_cm3": 2.41, "volume_Å3_per_atom": 17.83, "magnetic_order": "antiferromagnetic", "kind_of_order_is_decided_in_this_method": true, "net_moment_μB_per_formula_unit": 0.0, "dimensions_of_bonding": 3, "is_polar": false, "nearest_neighbours_Å": {"Ca–N": 2.38, "Ca–H": 2.66}, "neighbours": {"Ca1": "3 N (1 at 2.38 and 2 at 2.41 Å) and 2 H at 2.69 Å [CaN₃H₂ square pyramid]", "Ca2": "3 N (1 at 2.39, 1 at 2.42 and 1 at 2.43 Å) and 2 H at 2.66 and 2.67 Å [CaN₃H₂ square pyramid]", "N1": "6 Ca (2 at 2.38 and 4 at 2.42 Å)", "N2": "6 Ca (2 at 2.39, 2 at 2.41 and 2 at 2.43 Å)", "H": "6 Ca (2 at 2.66, 2 at 2.67 and 2 at 2.69 Å)"}, "shortest_distances_of_other_pairs_Å": {"Ca–Ca": 3.22}, "lowest_mixture_of_other_formulas": [{"formula": "Ca2NH", "space_group": "R-3m", "share_of_atoms": 0.727, "formation_energy_eV_per_atom": -0.949, "structure_is_by_analogy": true}, {"formula": "Ca2N", "space_group": "R-3m", "share_of_atoms": 0.273, "formation_energy_eV_per_atom": -0.897, "structure_is_from": "the Materials Project"}], "energy_above_that_mixture_meV_per_atom": 17}, "structure": {"cell": {"a": 6.195, "b": 10.726, "c": 6.254, "beta": 109.26}, "sites": [["Ca", "4i", 0.2596, 0, 0.7925], ["Ca", "8j", 0.2346, 0.169, 0.2112], ["N", "2a", 0, 0, 0], ["N", "4g", 0, 0.3333, 0], ["H", "4h", 0, 0.1674, 0.5]], "relaxed_in": "r²SCAN", "before_relaxation": {"source": "a calculated one from the Alexandria database", "space_group": "C2/m", "cell": {"a": 6.225, "b": 10.78, "c": 6.286, "beta": 109.28}, "sites": [["Ca", "4i", 0.2592, 0, 0.7922], ["Ca", "8j", 0.2347, 0.1692, 0.2118], ["N", "2a", 0, 0, 0], ["N", "4g", 0, 0.3333, 0], ["H", "4h", 0, 0.1672, 0.5]]}}, "notes_on_the_results": {"notes": ["The hull is built from a list of measured and predicted phases of these elements, in the same method. Most of those were relaxed by a learned potential and then loosely by DFT, which in a few left the potential's cell as it was. Unlike the crystal, the competing phases and elements weren't searched for opposed orders of spins that no one atom holds, which could lower some of them.", "The Ca₂NH in the mixture lies 4 meV per atom below a measured form, which is in space group Fd-3m (COD 4030718).", "The relaxed crystal is itself among the listed phases, one from Alexandria.", "Each spin is spread over several atoms or lies between them. The spin density's absolute value adds up to 0.92 μB per formula unit, and the moments within atomic spheres, without their signs, to 0.12. The state that counts as parallel spins has a net moment of 1.00 μB per formula unit."]}, "run_times": {"relaxation_and_ground_state": ["The learned potential PET-MAD, first guess at the structure, which DFT may not use (11 atoms): 13 s on 4 vCPUs (AMD EPYC).", "r²SCAN single point, 3 runs (11 atoms): from 4 s (63 k-points, light settings) to 14 s (60 k-points, spin-polarised) on 4 vCPUs (AMD EPYC), summing to 29 s.", "r²SCAN relaxation, 5 runs (11 atoms): from 12 s (8×8×8 k-mesh, 2 steps) to 27 s (192 k-points, 6 steps) on 16 vCPUs (AMD EPYC), summing to 1.8 min.", "r²SCAN single point, 21 runs (spin-polarised): from 13 s (11 atoms, 30 k-points, light settings) to 4.8 min (22 atoms, 108 k-points) on 4 vCPUs, summing to 32 min.", "r²SCAN relaxation (22 atoms, 108 k-points, spin-polarised, 4 steps): 5.4 min on 16 vCPUs (Intel Xeon).", "r²SCAN single point with band energies, 2 runs (22 atoms, 108 k-points, spin-polarised): 70 s (bands at 117 k-points) and 89 s (bands at 98 k-points) on 16 vCPUs (Intel Xeon).", "r²SCAN single point with band energies (22 atoms, 108 k-points, bands at 15 k-points, spin-polarised): 2.5 min on 4 vCPUs (Intel Xeon).", "Together these used 5.0 vCPU-hours."]}}